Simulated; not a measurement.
{"formula": "K3Sc2NpSe6", "space_group": "C2/m", "property": "magnetic ground state among collinear orders", "method": {"name": "r²SCAN+rVV10", "program": "dft", "known_error": "On compounds of Ce, Yb and the actinides in our tests, it told rightly whether a magnet has a net moment or is an antiferromagnet in 29 of 41, and gave moments to 30 of 43 that have no magnetic order."}, "notes": ["The moments are spins alone, and a site's is that within a sphere whose radius is about 0.4 of its atom's shortest bond.", "A partly filled 5f shell has several states in r²SCAN, and a calculation can end in one that is up to 0.1 eV per atom above the lowest, with another gap and another ranking of the magnetic orders.", "The moments on neptunium are the spins alone, without the orbital moment, which opposes the spin and is usually as large or larger. The real moments on neptunium, and their order, may be quite different, or they may vanish.", "r²SCAN puts the filled 5f levels of neptunium too high and the empty ones too low, so the real gap may be much wider than r²SCAN's."], "caution": "Some of these results are doubtful; see the notes after them.", "structure": {"cell": {"a": 7.08, "b": 12.263, "c": 7.895, "beta": 107.45}, "sites": [["K", "2a", 0, 0, 0], ["K", "4g", 0, 0.3375, 0], ["Sc", "4h", 0, 0.1671, 0.5], ["Np", "2d", 0, 0.5, 0.5], ["Se", "4i", 0.2155, 0, 0.701], ["Se", "8j", 0.2435, 0.3243, 0.7023]], "relaxed_in": "r²SCAN+rVV10", "starting_structure": "a calculated one from the Alexandria database"}, "values": {"magnetic_order": "ferromagnetic", "kind_of_order_is_decided_in_this_method": false, "net_moment_μB_per_formula_unit": 4.0, "magnetisation_T": 0.14, "site_moments_μB": {"Np": 3.69}, "list_of_orders": [{"order": "spins opposed in 2/3 of the Np–Np pairs at 7.08 Å and all at 7.90 Å", "energy_meV_per_magnetic_atom": -0.2}, {"order": "spins opposed in 2/3 of the Np–Np pairs at 7.08 Å and none at 7.90 Å", "energy_meV_per_magnetic_atom": -0.2}, {"order": "parallel spins", "energy_meV_per_magnetic_atom": 0}, {"order": "spins opposed in none of the Np–Np pairs at 7.08 Å and all at 7.90 Å", "energy_meV_per_magnetic_atom": 0.1}]}, "ground_state": {"method": "r²SCAN+rVV10", "program": "dft", "energy_above_hull_meV_per_atom": null}, "notes_on_the_results": {"notes": ["By their coarse meshes of k-points, the list's energies can be several meV off.", "The magnetic order is undecided, since the lowest states are too close to rank with confidence. One of them has opposed spins and no net moment, and the values are for another. The spins lie 7.1 Å or more apart and hardly couple, so they would be paramagnetic at all but the lowest temperatures.", "No state is clearly lower than this one, of those found from six collinear starts. The list's distances and energies, per Np, are from rougher runs with fewer k-points, on the structure relaxed from parallel spins. With the full k-points, and relaxed only where that promised a gain, the best other state lies 0.2 meV per Np lower. That is so slight that parallel spins are shown by convention. The gap depends on the order: in r²SCAN+rVV10 and on the same k-points, another state, with opposed spins and no net moment, has a gap that is 0.16 eV wider.", "The f electrons can settle in several states here, and a plain start needn't reach the lowest. So after a first relaxation and search of the magnetic orders, the DFT code searched for it, on coarse settings and with no symmetry imposed. The r²SCAN+rVV10 structure and order were then found again, starting from that search's orbitals, which may have less symmetry than the structure that is given. A lower state may still exist, as in a larger cell. The starts and orders that this record tells of are the second search's. Each search of the orbitals was also tried with a negligible U, of 10⁻⁶ eV, which can change where it ends. The crystal isn't compared with competing phases, since their orbitals weren't searched in that way. The ground state wasn't run with spin–orbit coupling, since such a run can't be started from chosen orbitals here."]}}